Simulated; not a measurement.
{"formula": "C20H16N2O", "space_group": "P-1", "property": "electric field gradients and quadrupole couplings", "method": {"name": "r²SCAN+rVV10", "program": "dft", "known_error": "In our tests on 74 crystals, 83 quadrupole couplings of various elements lay typically 10% from the measured ones, and within 25% four times in five, though small ones can be far off."}, "notes": ["The gradients are for atoms at rest. Vzz is the tensor's principal value of largest size. A coupling is the size of eQVzz/h, for the isotope's tabulated quadrupole moment Q (Stone, IAEA, INDC(NDS)-0833, 2021). A site's number counts its element's sites in the structure's order.", "Our tests had no ²H, and no ¹⁴N in a molecule. Where water or a CH₃, NH₃ or NH₄ group turns, a measured coupling is an average, and can be far smaller.", "The remaining notes are on the crystal's structure and ground state.", "In a crystal of molecules, the gap in r²SCAN+rVV10 was typically 35 to 45% narrower than by G₀W₀ in our tests."], "caution": "Some of these results are doubtful; see the notes after them.", "values": {"sites": {"C1": {"Vzz_1e21_V_per_m2": 2.43, "asymmetry": 0.97}, "C2": {"Vzz_1e21_V_per_m2": 2.4, "asymmetry": 0.11}, "C3": {"Vzz_1e21_V_per_m2": 2.88, "asymmetry": 0.23}, "C4": {"Vzz_1e21_V_per_m2": 2.66, "asymmetry": 0.25}, "C5": {"Vzz_1e21_V_per_m2": 2.8, "asymmetry": 0.29}, "C6": {"Vzz_1e21_V_per_m2": 3.27, "asymmetry": 0.18}, "C7": {"Vzz_1e21_V_per_m2": 3.65, "asymmetry": 0.23}, "C8": {"Vzz_1e21_V_per_m2": 0.78, "asymmetry": 0.21}, "C9": {"Vzz_1e21_V_per_m2": 3.05, "asymmetry": 0.16}, "C10": {"Vzz_1e21_V_per_m2": 0.85, "asymmetry": 0.26}, "C11": {"Vzz_1e21_V_per_m2": -3.18, "asymmetry": 0.31}, "C12": {"Vzz_1e21_V_per_m2": 2.86, "asymmetry": 0.17}, "C13": {"Vzz_1e21_V_per_m2": 2.27, "asymmetry": 0.18}, "C14": {"Vzz_1e21_V_per_m2": 3.09, "asymmetry": 0.17}, "C15": {"Vzz_1e21_V_per_m2": 2.0, "asymmetry": 0.42}, "C16": {"Vzz_1e21_V_per_m2": 3.79, "asymmetry": 0.24}, "C17": {"Vzz_1e21_V_per_m2": 2.48, "asymmetry": 0.34}, "C18": {"Vzz_1e21_V_per_m2": -2.45, "asymmetry": 0.99}, "C19": {"Vzz_1e21_V_per_m2": 1.78, "asymmetry": 0.59}, "C20": {"Vzz_1e21_V_per_m2": -3.25, "asymmetry": 0.07}, "H1": {"Vzz_1e21_V_per_m2": 2.93, "asymmetry": 0.06, "isotope": "2H", "quadrupole_coupling_size_MHz": 0.203, "highest_NQR_line_MHz": 0.155}, "H2": {"Vzz_1e21_V_per_m2": 2.91, "asymmetry": 0.07, "isotope": "2H", "quadrupole_coupling_size_MHz": 0.201, "highest_NQR_line_MHz": 0.154}, "H3": {"Vzz_1e21_V_per_m2": 2.87, "asymmetry": 0.07, "isotope": "2H", "quadrupole_coupling_size_MHz": 0.198, "highest_NQR_line_MHz": 0.152}, "H4": {"Vzz_1e21_V_per_m2": 2.72, "asymmetry": 0.02, "isotope": "2H", "quadrupole_coupling_size_MHz": 0.188, "highest_NQR_line_MHz": 0.142}, "H5": {"Vzz_1e21_V_per_m2": 2.74, "asymmetry": 0.03, "isotope": "2H", "quadrupole_coupling_size_MHz": 0.19, "highest_NQR_line_MHz": 0.144}, "H6": {"Vzz_1e21_V_per_m2": 2.87, "asymmetry": 0.05, "isotope": "2H", "quadrupole_coupling_size_MHz": 0.198, "highest_NQR_line_MHz": 0.151}, "H7": {"Vzz_1e21_V_per_m2": 2.89, "asymmetry": 0.05, "isotope": "2H", "quadrupole_coupling_size_MHz": 0.199, "highest_NQR_line_MHz": 0.152}, "H8": {"Vzz_1e21_V_per_m2": 2.76, "asymmetry": 0.03, "isotope": "2H", "quadrupole_coupling_size_MHz": 0.191, "highest_NQR_line_MHz": 0.145}, "H9": {"Vzz_1e21_V_per_m2": 2.71, "asymmetry": 0.03, "isotope": "2H", "quadrupole_coupling_size_MHz": 0.187, "highest_NQR_line_MHz": 0.142}, "H10": {"Vzz_1e21_V_per_m2": 2.82, "asymmetry": 0.04, "isotope": "2H", "quadrupole_coupling_size_MHz": 0.195, "highest_NQR_line_MHz": 0.148}, "H11": {"Vzz_1e21_V_per_m2": 2.79, "asymmetry": 0.04, "isotope": "2H", "quadrupole_coupling_size_MHz": 0.193, "highest_NQR_line_MHz": 0.147}, "H12": {"Vzz_1e21_V_per_m2": 2.86, "asymmetry": 0.07, "isotope": "2H", "quadrupole_coupling_size_MHz": 0.198, "highest_NQR_line_MHz": 0.152}, "H13": {"Vzz_1e21_V_per_m2": 2.92, "asymmetry": 0.06, "isotope": "2H", "quadrupole_coupling_size_MHz": 0.202, "highest_NQR_line_MHz": 0.154}, "H14": {"Vzz_1e21_V_per_m2": 2.88, "asymmetry": 0.05, "isotope": "2H", "quadrupole_coupling_size_MHz": 0.199, "highest_NQR_line_MHz": 0.152}, "H15": {"Vzz_1e21_V_per_m2": 2.93, "asymmetry": 0.08, "isotope": "2H", "quadrupole_coupling_size_MHz": 0.202, "highest_NQR_line_MHz": 0.156}, "H16": {"Vzz_1e21_V_per_m2": 2.92, "asymmetry": 0.08, "isotope": "2H", "quadrupole_coupling_size_MHz": 0.201, "highest_NQR_line_MHz": 0.155}, "O": {"Vzz_1e21_V_per_m2": 17.1, "asymmetry": 0.75, "isotope": "17O", "quadrupole_coupling_size_MHz": 10.6, "highest_NQR_line_MHz": 2.93}, "N1": {"Vzz_1e21_V_per_m2": -8.63, "asymmetry": 0.1, "Vzz_axis": "at 55° to its shortest bond (to C)", "isotope": "14N", "quadrupole_coupling_size_MHz": 4.26, "highest_NQR_line_MHz": 3.31}, "N2": {"Vzz_1e21_V_per_m2": -7.85, "asymmetry": 0.15, "Vzz_axis": "at 55° to its shortest bond (to C)", "isotope": "14N", "quadrupole_coupling_size_MHz": 3.88, "highest_NQR_line_MHz": 3.05}}}, "structure": {"cell": {"a": 7.744, "b": 7.655, "c": 12.756, "alpha": 104.8, "beta": 101.93, "gamma": 91.02}, "sites": [["C", "2i", 0.0195, 0.2452, 0.4044], ["C", "2i", 0.0176, 0.736, 0.4885], ["C", "2i", 0.1102, 0.2167, 0.5938], ["C", "2i", 0.1283, 0.7253, 0.965], ["C", "2i", 0.1824, 0.1821, 0.3838], ["C", "2i", 0.161, 0.8888, 0.9441], ["C", "2i", 0.1835, 0.6718, 0.4704], ["C", "2i", 0.2287, 0.6433, 0.3594], ["C", "2i", 0.213, 0.6923, 0.0658], ["C", "2i", 0.2378, 0.2337, 0.8953], ["C", "2i", 0.247, 0.6585, 0.6598], ["C", "2i", 0.2671, 0.1529, 0.5713], ["C", "2i", 0.2806, 0.0239, 0.0222], ["C", "2i", 0.3037, 0.1366, 0.4657], ["C", "2i", 0.2991, 0.6361, 0.5584], ["C", "2i", 0.3201, 0.1943, 0.0027], ["C", "2i", 0.3321, 0.8214, 0.1434], ["C", "2i", 0.3693, 0.9893, 0.1236], ["C", "2i", 0.4391, 0.3157, 0.0842], ["C", "2i", 0.479, 0.7344, 0.8192], ["H", "2i", 0.0384, 0.6219, 0.9025], ["H", "2i", 0.0835, 0.2299, 0.6754], ["H", "2i", 0.0965, 0.9112, 0.8654], ["H", "2i", 0.1398, 0.5345, 0.2983], ["H", "2i", 0.0934, 0.2236, 0.8816], ["H", "2i", 0.209, 0.1703, 0.3021], ["H", "2i", 0.1866, 0.5634, 0.0821], ["H", "2i", 0.2121, 0.7654, 0.3301], ["H", "2i", 0.273, 0.1336, 0.8263], ["H", "2i", 0.2812, 0.3685, 0.8929], ["H", "2i", 0.3648, 0.6066, 0.3621], ["H", "2i", 0.3615, 0.1125, 0.6348], ["H", "2i", 0.4016, 0.7959, 0.2203], ["H", "2i", 0.4285, 0.0886, 0.4483], ["H", "2i", 0.4287, 0.5904, 0.5514], ["H", "2i", 0.4766, 0.4471, 0.0752], ["O", "2i", 0.3589, 0.6062, 0.7448], ["N", "2i", 0.0966, 0.7128, 0.68], ["N", "2i", 0.4911, 0.1116, 0.2021]], "relaxed_in": "r²SCAN+rVV10", "starting_structure": "a measured one from the Crystallography Open Database"}, "ground_state": {"method": "r²SCAN+rVV10", "program": "dft", "energy_above_hull_meV_per_atom": 170, "magnetic_order": "none"}, "notes_on_the_results": {"notes": ["By Löwdin's projections, N1's p orbital along the axis of Vzz holds 1.60 electrons, and the two across it 1.16 each on average; N2's p orbital along the axis of Vzz holds 1.59 electrons, and the two across it 1.19 each on average. These counts move charge from anions to cations, so they compare only between sites with like neighbours, and to about 0.03 electron. In our tests such counts followed large changes of a gradient, but not always those of about 10%.", "Where the asymmetry is near 1, Vzz's sign and axis say little.", "The remaining notes are on the crystal's structure and ground state.", "Its volume ends 6% smaller than in the measured structure from which it began. The calculation leaves out thermal and zero-point expansion."]}, "run_times": {"this_property": ["r²SCAN+rVV10 single point with electric field gradients (78 atoms, 72 k-points): 30 s on 16 vCPUs (AMD EPYC).", "r²SCAN+rVV10 single point (78 atoms, 72 k-points): 59 s on 16 vCPUs (AMD EPYC).", "Together these used 24 vCPU-minutes."]}}